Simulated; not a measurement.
{"formula": "Hf2FeGe", "space_group": "P2_1/m", "property": "magnetic moments under pressure", "method": {"name": "r²SCAN, from cells of slightly less and more volume with the shape and atoms relaxed, at 0 K", "program": "dft", "known_error": "In our tests of r²SCAN on three strongly magnetic metals, the net moment's fall with pressure was within 12% of the measured one in two of them, but three times too small in YFe₂, and in 29 crystals whose d ln m/d ln V was 1 or more, another meta-GGA found no magnetic order in half, and typically differed by a factor of two in the rest."}, "notes": ["The values leave out spin–orbit coupling.", "The remaining notes are on the crystal's structure and ground state.", "r²SCAN puts the magnetic metals Cr, Fe and Co too low in energy beside many of their compounds, so one that has been made can seem unstable, most of all where that element is among its competing phases.", "r²SCAN can give a metal moments that are too large, or that the real one lacks, and can choose the wrong order."], "values": {"log_moment_slope_with_log_volume": 1.52, "hydrostatic_bulk_modulus_GPa": 137}, "structure": {"cell": {"a": 5.396, "b": 3.968, "c": 7.225, "beta": 115.18}, "sites": [["Hf", "2e", 0.2012, 0.25, 0.4127], ["Hf", "2e", 0.7403, 0.25, 0.9375], ["Fe", "2e", 0.1262, 0.25, 0.7867], ["Ge", "2e", 0.6321, 0.25, 0.2876]], "relaxed_in": "r²SCAN", "starting_structure": "a guess, made by putting other elements into a structure that a learned potential had relaxed, and scaling its cell"}, "ground_state": {"method": "r²SCAN", "program": "dft", "energy_above_hull_meV_per_atom": 140, "magnetic_order": "antiferromagnetic"}, "notes_on_the_results": {"notes": ["With 2% less and more volume (steps of 0.02 in ln V), and the shape and atoms relaxed, in the same magnetic order, the pressure changes by +2.85 and −2.62 GPa, which is a bulk modulus of 137 GPa. Each 1% of volume changes a by 0.33%, b by 0.20% and c by 0.40%, and the angles too.", "The integral of the spin density's size, which is 0.70 μB per atom, changes by −3.08% when squeezed and by +3.00% when stretched, so d ln m/d ln V is 1.52."]}, "run_times": {"this_property": ["r²SCAN relaxation in a fixed cell, 9 runs (8 atoms, 630 k-points, spin-polarised): from 91 s (2 steps) to 3.4 min (3 steps) on 16 vCPUs (Intel Xeon), summing to 22 min."]}}